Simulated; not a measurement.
{"formula": "LaMg6Zn4", "space_group": "P-6m2", "property": "optical response and colour of a metal", "method": {"name": "r²SCAN", "program": "dft", "known_error": "In our tests on 21 metals, its reflectance near 633 nm missed the measured one by 4 percentage points in the median, but by 19 to 28 in copper, TiN and AuAl₂, and in an earlier test by 38 in VN."}, "notes": ["The spectrum is that of independent particles, without local fields or spin–orbit coupling. The free electrons' damping isn't calculated, but taken as 0.1 eV. The transitions between bands are smeared by 0.1 eV, and their lifetimes, which would smooth peaks and dips, are left out.", "A reflectance is a flat surface's at normal incidence, and the colour is that of its mirror reflection in daylight. They and ε are means over polarisations. The film is free-standing and has that mean ε, and the sunlight is AM1.5G. The sphere is far smaller than the wavelength, and a value for a range is a mean over photon energy. The dip is the lowest clear local minimum from 390 to 750 nm, and its place is only rough.", "r²SCAN misplaces the f levels of La, so the transitions from or to them are unreliable.", "The lowest plasmon is taken as the first energy at which ε₁ rises through zero with an ε₂ under 2, or under 5 if that zero is sharp. The strongest peak of energy loss can lie far higher. Over 8 eV ε₁ often grazes zero, so the plasmon can be many eV wide, and another zero could have counted. Its energy hasn't been tested against measurement."], "structure": {"cell": {"a": 7.628, "c": 4.474}, "sites": [["La", "1a", 0, 0, 0], ["Mg", "3j", 0.5321, 0.4679, 0], ["Mg", "3k", 0.2014, 0.7986, 0.5], ["Zn", "1c", "1/3", "2/3", 0], ["Zn", "3k", 0.788, 0.212, 0.5]], "relaxed_in": "r²SCAN", "starting_structure": "a calculated one from the Alexandria database"}, "values": {"unscreened_plasma_energy_of_free_electrons_eV": 4.6, "least_unscreened_plasma_energy_over_polarisations_eV": 4.05, "polarisation_of_plasmon_and_onset": "along c", "lowest_plasmon_eV": 11.71, "interband_onset_eV": null, "reflectance_percent": {"450 nm": 66, "550 nm": 66, "633 nm": 69, "650 nm": 70}, "permittivity_at_633_nm": {"ε1": -14, "ε2": 23}, "dip_in_reflectance": {"wavelength_nm": 560, "reflectance_percent": 65}, "interband_ε2": {"0.5 eV": 68, "0.75 eV": 68, "1 eV": 51, "1.25 eV": 40, "1.5 eV": 35, "2 eV": 22, "3 eV": 14, "5 eV": 2.6}, "plasmonic_quality_−ε1/ε2_at_633_nm": 0.61, "colour_CIELAB": {"L*": 85, "a*": 1, "b*": 1, "C*": 1}, "sunlight_absorbed_by_an_opaque_piece_percent": 30, "daylight_through_a_10_nm_film_percent": 19, "width_of_hyperbolic_range_eV": 0.0, "absorption_of_a_small_sphere_in_water_um2_per_um3": {"400 to 700 nm": 12, "700 to 1350 nm": 3.5}, "mean_interband_ε2_from_800_to_2500_nm": 52}, "ground_state": {"method": "r²SCAN", "program": "dft", "energy_above_hull_meV_per_atom": 13, "magnetic_order": "none"}, "notes_on_the_results": {"notes": ["The free electrons' plasma energy is 4.60 eV (4.0 across c and 5.5 along c). The plasmon is given for light polarised along c, where the crystal conducts best. With the transitions between bands, the lowest plasmon lies at 11.71 eV, where that polarisation's ε₁ rises through zero and ε₂, with the free electrons' part, is 0.29.", "For light polarised along c, the ε₂ of the transitions between bands is already over 1 at 0.3 eV, the lowest energy that is looked at, so no onset is given. A clear window, in which it stays under 1 just above the plasmon, is looked for only where the plasmon lies under 5 eV.", "At 633 nm, depending on the polarisation, it reflects 71% across c and 66% along c, a contrast of 4 points by the unrounded values.", "The absorption of a small sphere of it in water has no strong, clear peak between 0.5 and 5 eV, but rises to 142 μm² per μm³ by 5 eV. The sphere's plasmon needs ε₁ near −3.5 and a small ε₂.", "From 0.57 eV to 0.67 eV, ε₁ is negative for one polarisation and positive for another. But to count as hyperbolic it has to be larger in size than ε₂ in both, and no such range is 0.05 eV wide. Within that stretch it comes nearest at 0.61 eV, where ε is 2.9 + 94i across c and −62 + 42i along c."]}, "run_times": {"this_property": ["r²SCAN single point with independent-particle optics (11 atoms, 360 k-points, 138 bands, k·p interpolation between the k-points): 1.9 min on 4 vCPUs (AMD EPYC)."]}}